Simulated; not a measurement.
{"formula": "In6MoO12", "space_group": "R-3", "property": "lattice thermal conductivity", "of": {"temperature_K": 600}, "method": {"name": "the phonons' Boltzmann equation with three-phonon, four-phonon and isotope scattering, and wave-like tunnelling between branches, on forces from r²SCAN", "program": "The DFT code, phono3py 4.13 and FourPhonon 1.3, with our own scripts for the force constants", "known_error": "In our tests near 300 K, some in PBEsol, crystals that were too anharmonic for this method or had imaginary modes came out at 0.3 to 4 times the measured value."}, "notes": ["The crystal is taken as perfectly ordered, and any mixing of its elements on one kind of site, as in a solid solution, would usually lower the conductivity, and greatly if their masses differ widely.", "An element's sites are numbered in the order in which the structure lists them.", "Wavevectors q are in the reciprocal axes of the conventional cell.", "The remaining notes are on the crystal's structure and ground state.", "The gap in r²SCAN is typically 20 to 30% too narrow, by our tests."], "caution": "Some of these results are doubtful; see the notes after them.", "values": {"conductivity_W_per_m_K": null}, "structure": {"cell": {"a": 9.508, "c": 8.951}, "sites": [["In", "18f", 0.0336, 0.2497, 0.6445], ["Mo", "3a", 0, 0, 0], ["O", "18f", 0.0172, 0.1768, 0.8814], ["O", "18f", 0.0195, 0.2187, 0.3946]], "relaxed_in": "r²SCAN", "starting_structure": "a calculated one from the Alexandria database"}, "ground_state": {"method": "r²SCAN", "program": "dft", "energy_above_hull_meV_per_atom": 32, "magnetic_order": "none"}, "notes_on_the_results": {"notes": ["The conductivity isn't settled, since at 600 K the calculated widths of its phonons are on average 12.8% of their frequencies, and we trust this perturbation theory only up to 8%. The fitted force constants give no imaginary phonon.", "The solution itself came to 1.65 W/(m K), as a mean over directions. That and the figures below may be far off, and count as no values. In our tests, crystals that were too anharmonic mostly came out at 0.4 to 0.9 times their measured conductivities, but CuI at 4 times. The force constants were fitted to the forces in 74 randomly displaced supercells, with Born charges found by perturbation theory with r²SCAN.", "By direction, the solution came to 1.60 W/(m K) in the plane of a and b, and 1.77 along c.", "The heat capacity is 3.15 MJ/(m³ K). In displacements as large as classical thermal motion's, the cubic forces are 23% of the harmonic ones. The strongest bonds set that figure, which says little of a loosely held atom. Over all the modes, most of which carry little heat, the phonons' widths are on average 12.8% of their frequencies. Four-phonon collisions make 17% of the scattering of those that carry the heat.", "Half of the heat is carried by phonons below 50 cm⁻¹, and nine tenths below 320, in a spectrum that reaches 782 and whose widest gap runs from 705 to 779. Half is carried by free paths of over 5.4 nm, in modes that hold 0.41% of the heat capacity. Half is carried by phonons that are faster than 2.7 km/s, and half by those that live longer than 1.6 ps. These medians follow whichever modes still carry the heat, so more scattering can raise them.", "By frequency, in steps of 50 cm⁻¹ from zero, the shares of the heat are 49, 20, 11, 6, 3, 1, 2, 2, 2 and 1%, with 4% above 500. By branch, counted from the lowest at each wavevector, the first 6 carry 15, 27, 21, 3, 1 and 1%, and the other 51 together 31%.", "These are the 8 modes with the largest shares of the heat on this mesh of 375 wavevectors, each with its number of equivalent wavevectors, its frequency, speed and lifetime, and their joint share: branch 3 at q = (1/5, 0, 0), ×6, 48 cm⁻¹, 5.6 km/s, 4.4 ps, 10.5%; branch 2 at q = (1/5, 0, 0), ×6, 28 cm⁻¹, 3.3 km/s, 11 ps, 9.8%; branch 3 at q = (0, 0, 1/5), ×2, 47 cm⁻¹, 6.2 km/s, 5.1 ps, 5.1%; branch 2 at q = (0, 1/5, 1/5), ×6, 34 cm⁻¹, 3.1 km/s, 5.4 ps, 3.3%; branch 1 at q = (1/5, 0, 0), ×6, 22 cm⁻¹, 2.7 km/s, 5.1 ps, 3.0%; branch 1 at q = (0, 0, 1/5), ×2, 24 cm⁻¹, 3.2 km/s, 10 ps, 2.6%; branch 2 at q = (0, 0, 1/5), ×2, 24 cm⁻¹, 3.2 km/s, 10 ps, 2.6%; branch 3 at q = (1/5, 0, 1/5), ×6, 64 cm⁻¹, 4.8 km/s, 1.6 ps, 2.4%. The modes nearest Γ also stand for the longer waves that the mesh misses, so their shares, and those of the lowest frequencies, depend on the mesh. The four-phonon rates are sampled at random, so the lifetime and share of a mode that is scattered mostly that way can be far off.", "It would be 9% higher without four-phonon scattering, the same with one isotope of each element, and the same by relaxation times. Tunnelling between modes gives 60% of it, or 0.99 W/(m K), which is left out of the shares of the heat above. Our own correction for the longest sound waves, which phono3py's mesh samples poorly, gives 7% of the conductivity. In grains of 100 nm, whose walls scatter every phonon, it is 1.57 W/(m K), or 95% as much. Of the heat in those grains, tunnelling aside, half is carried below 64 cm⁻¹ and nine tenths below 351, and the lowest three branches carry 59%. With the bulk crystal's tunnelling, the conductivity within such a grain is 1.52 W/(m K) along a, 1.52 along b and 1.67 along c. Tunnelling isn't calculated again for the mean values without four-phonon scattering, with one isotope of each element and in grains, but is held at 0.99 W/(m K).", "By the fitted force constants, the lowest optical mode at Γ is 77 cm⁻¹, moving the atoms mostly perpendicular to c, with 64% of its kinetic energy on In and 30% on O (25% on O1); and the lowest mode of the waves that double the cell, at q = (1/2, 0, 1/2), is 44 cm⁻¹, moving the atoms mostly perpendicular to c, with 76% of its kinetic energy on In, 14% on Mo and 10% on O.", "At 600 K its phonons are strongly damped. Heat then also shifts their frequencies, which is left out, and can change the value by a third or more.", "In its harmonic spectrum, by frozen waves, a mode at Γ or on the zone's boundary is too soft, beside the calculation's noise, to be sure of its frequency or that it's real."]}, "run_times": {"this_property": ["Drawing of randomly displaced supercells: 2 s on 4 vCPUs (Intel Xeon).", "r²SCAN single point, 66 runs: from 9 s (76 atoms, 4 k-points) to 33 s (95 atoms, 9 k-points) on 16 vCPUs (AMD EPYC), summing to 15 min.", "r²SCAN single point, 12 runs: from 16 s (76 atoms, 2 k-points) to 20 s (57 atoms, 4 k-points) on 4 vCPUs (AMD EPYC), summing to 3.6 min.", "r²SCAN DFPT permittivity and Born charges with their ground state (19 atoms, 81 k-points, further k-points of its own for the field's response): 20 s on 16 vCPUs (AMD EPYC).", "phono3py and FourPhonon, phonon Boltzmann transport with three-phonon scattering and randomly sampled four-phonon processes, after a fit of force constants to given forces (19 atoms, 375 three-phonon q-points): 3.6 min on 16 vCPUs (Intel Xeon).", "Together these used 5.4 vCPU-hours."]}}